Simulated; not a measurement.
{"formula": "Hf2Ga", "space_group": "I4/mcm", "property": "dilute substitutional solute", "of": {"solute": "Mn"}, "method": {"name": "r²SCAN supercell, relaxed in a fixed cell and corrected for its strain", "program": "dft", "known_error": "In pure non-magnetic metals, plain r²SCAN missed 22 measured heats of solution by 0.13 eV on average and up to 0.5, 32 changes of volume by 0.6 Å³ and up to 3.8, with transition metals' the worst, and 18 bindings with a vacancy by 0.07 eV and up to 0.2, and all three heats at saturation were 0.3 to 0.7 eV too high; no compound was checked."}, "notes": ["One atom of Mn took the place of one of Ga or Hf in a supercell of 48 atoms that repeats every 10.5 Å, and the atoms were relaxed in the fixed cell. Each of two unlike sites was calculated.", "The values leave out spin–orbit coupling."], "structure": {"cell": {"a": 6.682, "c": 5.263}, "sites": [["Hf", "8h", 0.1541, 0.6541, 0], ["Ga", "4a", 0, 0, 0.25]], "relaxed_in": "r²SCAN", "starting_structure": "a measured one from the Crystallography Open Database"}, "values": {"replaces": "Ga", "heat_of_solution_from_its_element_eV": 0.21, "chemical_potential_of_the_replaced_atom_for_that_heat_from_its_element_eV": -1.4, "heat_of_solution_at_saturation_eV": 0.49, "change_of_volume_Å3_per_solute_atom": -0.5, "solute_moment_μB": 3.2}, "ground_state": {"method": "r²SCAN", "program": "dft", "energy_above_hull_meV_per_atom": 0, "magnetic_order": "none"}, "notes_on_the_results": {"notes": ["Its heat of solution on Ga is 0.21 eV, counted from antiferromagnetic δ-Mn (space group Im-3m, lower in r²SCAN than its usual form). That is for the growth of the host that favours the solute most, with a chemical potential, counted from the element at 0 K, of −1.40 eV for Ga, in equilibrium with elemental Hf. The heat would be 0.74 eV on Hf, in the growth that favours each. So those differences needn't be site preferences. The Mn prefers the site of Ga to that of Hf by 0.61 eV where the host is grown poorest in Ga, and the site of Ga to that of Hf by 0.36 eV where it is poorest in Hf. At saturation the heat on Ga is 0.49 eV, with chemical potentials, counted from the elements at 0 K, of −0.29 eV for Mn and −1.40 eV for Ga, in equilibrium with elemental Hf and solid HfMn₂ from the Materials Project. The higher the heat at saturation, the less dissolves.", "With the Mn on Ga, relaxing moves the nearest atoms: 2 Ga by 0.03 Å inwards; 8 Hf by under 0.01 Å. The Mn stays on the site, and as nearest neighbours has 2 Ga at 2.60 Å and 8 Hf at 2.85 Å. By the cell's stress and the host's bulk modulus, each atom of Mn would shrink the crystal by 0.5 Å³, or 3% of a mean atom's volume. The Mn has a moment of 3.18 μB. A real solute's may fluctuate or be screened, which this calculation can't show, and its size and heat depend on it. The cell has a net moment of 2.67 μB, along the solute's.", "On Hf the Mn would change the volume by −5.7 Å³, has a moment of 3.81 μB, and has 4 Ga at 2.80 Å and 7 Hf at 2.86 to 3.38 Å.", "No site between the atoms was calculated. Each cell was relaxed again after the Mn had been pushed 0.3 Å off its place, so that no symmetry could hold it. That gained no more than 0.02 eV. A lower form may still have been missed. Zero-point motion and the entropy of vibrations are left out."]}, "run_times": {"this_property": ["Choice of a supercell: 4 s on 16 vCPUs (AMD EPYC).", "r²SCAN single point, 3 runs (6 atoms, 1,536 k-points): 16 to 20 s each on 4 vCPUs (AMD EPYC), summing to 54 s.", "r²SCAN single point, 4 runs (48 atoms, spin-polarised): from 82 s (3×3×3 k-mesh) to 7.2 min (192 k-points) on 16 vCPUs (AMD EPYC), summing to 16 min.", "r²SCAN relaxation in a fixed cell, 8 runs (48 atoms, 3×3×3 k-mesh): from 39 s (3 steps) to 6.0 min (spin-polarised, 5 steps) on 16 vCPUs (AMD EPYC), summing to 20 min.", "Together these used 9.6 vCPU-hours.", "Its runs, timed or not, include those on the perfect crystal, but not any shared ones behind its elements' energies and its competing phases."]}}